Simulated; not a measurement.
{"formula": "CsGeCl3", "space_group": "R3m", "property": "the band gap in LAK, TASK, mTASK or HLE17, semilocal stand-ins for a hybrid", "method": {"name": "a meta-GGA made for gaps, starting from the crystal as relaxed in r²SCAN+rVV10", "program": "VASP 6.6.1", "settings": {"functional": "LAK"}, "run_in": "LAK", "in_general": "Each meta-GGA is self-consistent on the ground state's structure and magnetic order, without spin–orbit coupling. Against measured gaps, our mean signed errors for s–p semiconductors and for insulators over 4.5 eV were: TASK +0.1 and −0.5 eV, mTASK +0.4 and +0.5, LAK −0.2 and −2.4, HLE17 −0.3 and −1.7, and r²SCAN −0.6 and −2.5. All were low for oxides with empty d shells, and TASK averaged −0.7 in oxides and fluorides. VASP gives the levels, and our own scripts find the band edges. Any check in GPAW calls Libxc through a wrapper of our own for LAK and HLE17, and makes some of its PAW files afresh."}, "structure": {"cell": {"a": 7.573, "c": 9.294}, "sites": [["Cs", "3a", 0, 0, 0], ["Ge", "3a", 0, 0, 0.4859], ["Cl", "9b", 0.1534, 0.8466, 0.3485]], "relaxed_in": "r²SCAN+rVV10", "starting_structure": "a calculated one from the Materials Project"}, "values": {"band_gap_in_LAK_in_eV": 2.15, "excess_of_the_least_direct_gap_over_the_band_gap_in_LAK_in_eV": 0}, "notes_on_the_results": {"notes": ["Band gap in LAK, by VASP, on the structure that r²SCAN+rVV10 gave: 2.15 eV, direct, at the zone-boundary point k = (0, 0, 1.5). Here k is in the reciprocal axes of the conventional cell.", "Band gap in r²SCAN+rVV10 itself, by our DFT code in the ground state: 1.99 eV, direct, at the zone-boundary point k = (0, 0, 1.5)."]}, "run_times": {"this_calculation": ["VASP, LAK ground state and band-edge search (5 atoms, 54 k-points): 98 s on 16 vCPUs (AMD EPYC)."]}}